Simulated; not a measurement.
{"formula": "SrTcO3", "space_group": "Pm-3m", "property": "magnetic ordering temperature, exchange couplings and magnons", "method": {"name": "r²SCAN linear response, with a classical Monte Carlo", "program": "The DFT code and UppASD 6.0.2", "known_error": "On insulators it came within a fifth of the measured ordering temperature for 10 of 16 in our first test, but within a quarter for only 3 of 11 in a second, where it gave 0.5 to 5 times the measured one."}, "notes": ["The spins are turned slightly, with all the electrons free to relax, and the energy is mapped on E = −Σ J e·e over pairs of unit vectors, so a positive J favours parallel spins.", "The magnons are from linear spin-wave theory without anisotropy.", "The response is on a k-mesh of 125 points, with 112 empty bands and a smearing of 0.05 eV.", "Moments on 4d and 5d elements, here Tc, often shrink when they're turned far, which this model leaves out. Of the insulators on which we first tested this response against measurement, only one had such spins.", "The Curie–Weiss temperature is much rougher than an ordering temperature, and can have the wrong sign where couplings compete.", "A coupling's neighbours are the number of such pairs that an atom of its first site has, on average.", "With the same couplings, quantum spins S would have mean-field and Curie–Weiss temperatures (S + 1)/S times as large as these classical ones.", "The remaining notes are on the crystal's structure and ground state.", "A real form can lie above another if it is made at high pressure or temperature. DFT can also misrank two forms, as r²SCAN puts rutile above anatase, and hcp Co above bcc.", "r²SCAN can choose the wrong magnetic order, or give one to a crystal that really has none."], "caution": "The crystal's structure or ground state is in some doubt; see the notes after the results.", "structure": {"cell": {"a": 3.962}, "sites": [["Sr", "1a", 0, 0, 0], ["Tc", "1b", 0.5, 0.5, 0.5], ["O", "3c", 0, 0.5, 0.5]], "relaxed_in": "r²SCAN", "starting_structure": "a calculated one from the Materials Project"}, "values": {"neel_temperature_K": 913, "mean_field_temperature_K": 1220, "curie_weiss_temperature_K": -1100, "model_keeps_the_order": true, "magnon_bandwidth_meV": 256, "fastest_magnon_speed_km_per_s": 89, "mean_spins_with_what_they_induce_μB": {"Tc": 2.53}, "chief_couplings": [{"pair": "Tc–Tc", "distance_Å": 3.96, "neighbours": 6, "spins": "opposed", "J_meV": -48.7}, {"pair": "Tc–Tc", "distance_Å": 5.6, "neighbours": 12, "spins": "parallel", "J_meV": 1.8}, {"pair": "Tc–Tc", "distance_Å": 8.86, "neighbours": 24, "spins": "opposed", "J_meV": -0.5}]}, "measured": ["The measured Néel temperature is 1023 K (quoted by Middey et al., arXiv:1112.5587, 2011)."], "ground_state": {"method": "r²SCAN", "program": "dft", "energy_above_hull_meV_per_atom": 10, "magnetic_order": "antiferromagnetic"}, "notes_on_the_results": {"notes": ["In this calculation it is an insulator.", "All of one atom's couplings add up to: Tc +314 meV. In such a sum each counts as positive where it favours this order. The model fades them out between 7 and 14 Å, and each sum is of the faded ones, though the chief couplings are given whole. In the model, parallel spins lie 299 meV per spin above this order, with the structure held.", "In the model this order is stable against every small turn, so no spiral, canting or other order lies lower.", "The remaining notes are on the crystal's structure and ground state.", "The crystal lies 10 meV per atom above another structure of this formula, one from the Materials Project in space group Pnma.", "Without a U, the gap in r²SCAN of a compound with moments on an open d shell can be several times too narrow."]}, "run_times": {"this_property": ["r²SCAN single point (10 atoms, 5×5×5 k-mesh, spin-polarised, light settings): 5 s on 4 vCPUs (AMD EPYC).", "r²SCAN single point with exchange couplings (10 atoms, 5×5×5 k-mesh, spin-polarised): 83 s on 4 vCPUs (AMD EPYC).", "UppASD, classical Heisenberg Monte Carlo temperature scan with the model's ground state and spin waves (2 spins and 178 couplings per cell, supercells of some thousands of spins): 32 s on 16 vCPUs (AMD EPYC).", "Together these used 14 vCPU-minutes."]}}